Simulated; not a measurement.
{"formula": "CsV2OS2", "space_group": "P4/mmm", "property": "surface energy and work function", "of": {"face": "(1 0 1)", "termination": "half a plane of VO, with S at 1.02 Å beneath it as cut"}, "method": {"name": "r²SCAN on a slab", "program": "dft", "known_error": "In our r²SCAN tests on four faces of Fe and Ni, work functions were 0.25 to 1.0 eV too low, and Fe's mean surface energy matched measurement; other magnets' are untested."}, "notes": ["The slab was started in the crystal's magnetic order, and no other was tried at the face.", "The surface stress is rough: in our test on one face of a metal, it went from 0.8 to 1.9 N/m with the mesh and the thickness.", "The moments are sizes, for each element's outermost atoms, however deep those lie. Each is within a sphere whose radius is about 0.4 of its atom's shortest bond, so a change in that bond at the face changes the value by that alone.", "The cut leaves half of one plane on each side, and a face that ends in a whole plane can have very different values.", "The slab is bare and stoichiometric. A learned potential (PET-OMat) chose its cut and starting positions, from which r²SCAN relaxed it. A reconstruction may have been missed, and no other thickness was tried.", "The remaining notes are on the crystal's structure and ground state.", "Without a U, r²SCAN can turn an insulating sulfide or selenide with moments into a metal, as r²SCAN did GaV₄S₈ in our tests, though most such metals had no gap in HSE06 either.", "r²SCAN can give a metal moments that are too large, or that the real one lacks, and can choose the wrong order.", "r²SCAN's large moments on V made several metals' volumes over 5% too large in our tests."], "structure": {"cell": {"a": 3.968, "c": 7.579}, "sites": [["Cs", "1a", 0, 0, 0], ["V", "2e", 0, 0.5, 0.5], ["O", "1b", 0, 0, 0.5], ["S", "2h", 0.5, 0.5, 0.2911]], "relaxed_in": "r²SCAN", "starting_structure": "a calculated one from the Materials Project", "slab": {"atoms": 36, "thickness_A": 10.5, "surface_cell": {"a": 3.97, "b": 17.11, "gamma": 90.0}}}, "values": {"surface_energy_J_per_m2": 0.78, "work_function_eV": 3.13, "tensile_surface_stress_averaged_over_directions_N_per_m": 1.1, "outer_atoms_move_out_from_slab_middle_A": {"V": -0.2, "O": 0.02}, "moment_within_spheres_of_topmost_atoms_μB": {"V": 1.69}, "their_moment_within_spheres_in_the_crystal_μB": {"V": 1.61}}, "ground_state": {"method": "r²SCAN", "program": "dft", "energy_above_hull_meV_per_atom": 0, "magnetic_order": "antiferromagnetic"}, "notes_on_the_results": {"notes": ["The cut breaks 11.8 Cs–S (3.57 Å), 5.9 V–S (2.54 Å), 5.9 V–V (2.81 Å), 2.9 Cs–O (3.79 Å) and 2.9 V–O (1.98 Å) bonds per nm², for the two new faces together.", "Another cut of this face gives 0.79 J/m², as the mean of its two sides."]}, "run_times": {"this_property": ["The learned potential PET-OMat, first guess at the structure, which DFT may not use (12 atoms): 9 s on 4 vCPUs (Intel Xeon).", "The learned potential PET-OMat, screening and relaxations of candidate slabs, 3 runs (at most 96 atoms): from 68 s (1 face) to 3.8 min (12 faces) on 16 vCPUs, summing to 6.3 min.", "r²SCAN relaxation in a fixed cell, 4 runs (spin-polarised, cell with vacuum): from 26 s (24 atoms, 49 k-points, 4 steps) to 6.3 min (96 atoms, 10 k-points, 6 steps) on 16 vCPUs (AMD EPYC), summing to 11 min.", "r²SCAN single point, 7 runs (spin-polarised): from 32 s (24 atoms, 100 k-points, cell with vacuum) to 5.4 min (96 atoms, 21 k-points, cell with vacuum) on 16 vCPUs (AMD EPYC), summing to 12 min.", "Together these used 7.8 vCPU-hours.", "These runs were for 4 cuts of its faces together."]}}